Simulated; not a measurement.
{"formula": "BaRuO3", "space_group": "R-3m", "property": "relaxed structure and ground state", "method": {"name": "optB86b-vdW", "program": "VASP 6.6.1", "in_general": "The crystal is relaxed with density functional theory in VASP, a plane-wave PAW code, using optB86b-vdW, a nonlocal van der Waals functional, with spin. DFT starts from a learned potential's guess (PET-MAD or PET-OMat) where that lies near the starting structure, and from the starting structure too where the guess goes far. A few collinear magnetic orders are tried wherever a moment survives, and the relaxation keeps the starting symmetry unless such an order lowers it. All this is at 0 K, for perfectly ordered crystals, without zero-point energy, spin–orbit coupling or a Hubbard U. VASP gives the energies, forces and stresses, and our own optimiser moves the atoms and the cell, with the stress corrected for the finite cutoff.", "caveats": ["The ground state's runs didn't search the filling of the open d or f shell, so a state of lower energy, perhaps with a gap, may have been missed."]}, "structure": {"cell": {"a": 5.729, "c": 21.629}, "sites": [["Ba", "3a", 0, 0, 0], ["Ba", "6c", 0, 0, 0.2187], ["Ru", "3b", 0, 0, 0.5], ["Ru", "6c", 0, 0, 0.383], ["O", "9e", 0.5, 0, 0], ["O", "18h", 0.1572, 0.8428, 0.5587]], "relaxed_in": "optB86b-vdW", "starting_structure": "a calculated one from the Materials Project", "before_relaxation": {"space_group": "R-3m", "cell": {"a": 5.795, "c": 21.589}, "sites": [["Ba", "3a", 0, 0, 0], ["Ba", "6c", 0, 0, 0.2179], ["Ru", "3b", 0, 0, 0.5], ["Ru", "6c", 0, 0, 0.3831], ["O", "9e", 0.5, 0, 0], ["O", "18h", 0.156, 0.844, 0.5585]]}}, "values": {"volume_Å3_per_atom": 13.66, "density_g_per_cm3": 6.96, "formation_energy_eV_per_atom": -2.023, "band_gap_eV": 0.0, "magnetic_order": "antiferromagnetic", "net_spin_moment_μB_per_formula_unit": 0.0, "largest_atomic_spin_moment_μB": 0.27}, "notes_on_the_results": {"notes": ["Relaxed BaRuO₃: space group R-3m, 15 atoms in the primitive cell, 13.66 Å³ per atom, 6.96 g/cm³", "Neighbours: Ba1 has 12 O (6 at 2.86 and 6 at 2.92 Å) [BaO₁₂ cuboctahedron]. Ba2 has 12 O (6 at 2.87, 3 at 2.96 and 3 at 2.98 Å) [BaO₁₂ anticuboctahedron]. Ru1 has 6 O at 2.01 Å and 2 Ru at 2.53 Å [RuO₆ octahedron, angles 84 to 96°]. Ru2 has 6 O (3 at 1.97 and 3 at 2.01 Å) and 1 Ru at 2.53 Å [RuO₆ octahedron, angles 85 to 93°]. O1 has 2 Ru at 1.97 Å (180° apart) and 4 Ba (2 at 2.86 and 2 at 2.98 Å). O2 has 2 Ru at 2.01 Å (78° apart) and 4 Ba (2 at 2.87, 1 at 2.92 and 1 at 2.96 Å). The shortest Ba–Ru distance is 3.48 Å.", "Formation energy: −2.023 eV per atom, from bcc Ba (space group Im-3m), hcp Ru (space group P6_3/mmc) and O₂ molecules.", "Magnetism: undecided, since the lowest states are too close to rank with confidence. The results here are for one of them, which is antiferromagnetic, with no net moment. Spins are opposed in all of the Ru2–Ru2 pairs at 3.94 Å and in all at 5.06 Å. The spins form alternating (001) layers, 2.1 to 5.1 Å apart. The pairs that O bridges at over 140° are Ru–O–Ru at 3.94 Å (180°), all opposed. The moments within atomic spheres, whose radii are about 0.4 of each atom's shortest bond and so grow with it, are Ru2 ±0.27, O2 ±0.03 μB.", "This is the lowest state found from ten collinear starts. On the structure relaxed from parallel spins, rougher runs with fewer k-points give the states these energies in meV per magnetic atom, by the share of pairs that are opposed: this order (all of Ru2–Ru2 at 3.94 Å), −2.4; no moments, 0. With the full k-points, and relaxed only where that promised a gain, this state lies 1.2 meV per magnetic atom below the state without moments. Relaxing this order promised next to no gain, so its structure is the one to which the parallel start relaxed. The atoms that count as magnetic here are 2/3 of the Ru.", "Band gap (optB86b-vdW): none, so it is a metal. The density of states at the Fermi level, averaged over about 0.1 eV, is 0.42 per eV per atom."]}, "run_times": {"this_calculation": ["VASP, optB86b-vdW single point, 23 runs: from 50 s (15 atoms, 98 k-points, light settings) to 10 min (30 atoms, 64 k-points, spin-polarised, light settings) on 32 vCPUs, summing to 76 min.", "The learned potential PET-OMat, finite-difference Hessian to precondition DFT's relaxation, 2 runs (15 atoms): 10 to 11 s each on 4 vCPUs (Intel Xeon).", "VASP, optB86b-vdW relaxation, 2 runs (15 atoms, 108 k-points, spin-polarised, 4 steps): 5.9 to 7.0 min each on 32 vCPUs (AMD EPYC).", "VASP, optB86b-vdW single point with band energies (15 atoms, 245 k-points, bands at 90 k-points, spin-polarised): 6.3 min on 32 vCPUs (AMD EPYC).", "Together these used 51 vCPU-hours."]}}